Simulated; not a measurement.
{"material": "amorphous In₃SbTe₂", "nominal_atomic_percent": {"In": 50.0, "Sb": 16.67, "Te": 33.33}, "how_its_cells_were_made": "A learned potential (a NEP) cooled 6 melts of about 102 atoms (starting temperature 1200 K) at 0.7 to 2.1 K/ps, under 0.3 GPa, and another, PET-MAD, annealed them. VASP, in r²SCAN+rVV10 without spin, then relaxed each glass's atoms and volume at 0 K. The melts were cooled under a load, which was chosen to bring six trial glasses near their measured densities. So fast a quench leaves more disorder than a real glass has, and the composition may really crystallise or unmix.", "cells": 6, "density": {"method": "The volume that VASP's r²SCAN+rVV10 gave after the learned potential's quench.", "known_error": "It was about 4% under the measured density in 32 chalcogenide glasses and films.", "g_per_cm3": 6.22}, "thermal_conductivity": {"method": "Calculated by the harmonic theory of Allen and Feldman, in r²SCAN+rVV10 without spin, by our plane-wave PAW DFT code. That relaxed each cell's atoms again at its volume, to 0.003 eV/Å, and found its force constants by perturbation theory, at 300 eV and Γ. They were interpolated to 4×4×4 wavevectors. The long-ranged forces of the Born charges are left out in every cell, where the filled and empty levels at that k-point, which may be a defect's, lie within 0.5 eV, and the levels there are smeared by 0.05 eV. A mode's diffusivity sums its couplings to the others by the heat flux, and we gave that sum's delta function a Gaussian's standard deviation of 0.26 to 0.27 meV, which is four spacings of the lower half of the modes. The modes have Bose–Einstein statistics, and the structure is frozen at every temperature. Anharmonicity, the long free paths of sound waves, any electrons' heat and a film's interfaces are left out.", "known_error": "It usually reads low, and it failed its check on changes. For about 35 chalcogenide glasses and films at room temperature, it gave a median of about 0.75 of the measured value, and 0.6 to 1.15 for eight in ten. Most bulk selenides read about 0.7, as did Ge₂Sb₂Te₅, the best-measured film, while one laboratory's films and two Te-rich glasses mostly read high. It followed the changes among bulk Ge–Ga–Se glasses, but among like tellurides it did worse than assuming none. Other temperatures are unchecked, and many such glasses soften or crystallise below 600 K.", "numerical_tests": "In tests on about ten chalcogenide cells, another k-point moved the value at 300 K by up to 4%, and the recommended 500 eV by about 1% at most. Leaving out the Born charges' forces lowered it by 2 to 6%. VASP's force constants, with our own sum, gave 7% more in one cell. Twice the atoms moved GeSe₂'s by −1 ± 3%.", "at_300_k_w_per_m_k": 0.183, "its_standard_error_over_the_cells": 0.002, "by_cell_at_300_k_w_per_m_k": {"1": 0.178, "2": 0.178, "3": 0.182, "4": 0.186, "5": 0.184, "6": 0.192}, "thermal_diffusivity_at_300_k_mm2_per_s": 0.145, "by_temperature_w_per_m_k": {"100 K": 0.172, "150 K": 0.179, "200 K": 0.182, "250 K": 0.183, "300 K": 0.183, "400 K": 0.184, "500 K": 0.184, "600 K": 0.185}}, "minimum_thermal_conductivity": {"method": "Cahill and Pohl's formula, for comparison, with the speeds of sound from Voigt's averages of VASP's r²SCAN+rVV10 elastic constants. For those a learned potential proposed how the ions follow a strain.", "known_error": "It reads high. For about 35 chalcogenides, the value at 300 K was a median 1.3 times the measured one, and 1.1 to 2.1 for eight in ten. Such cells' Young's moduli average about 14% under the measured ones, so the speeds are probably a little low.", "longitudinal_and_transverse_speeds_km_per_s": [2.69, 1.44], "at_300_k_w_per_m_k": 0.3, "at_high_temperature_w_per_m_k": 0.31}, "thermodynamics": {"method": "Our harmonic sums over the same r²SCAN+rVV10 modes of our DFT code, at constant volume.", "known_error": "They weren't checked against measurements. They leave out anharmonicity, expansion, the glass transition and the configurational entropy.", "heat_capacity_j_per_g_k": {"100 K": 0.178, "150 K": 0.193, "200 K": 0.199, "250 K": 0.202, "300 K": 0.204, "400 K": 0.205, "500 K": 0.206, "600 K": 0.206}, "vibrational_entropy_at_300_k_j_per_k_and_mole_of_atoms": 51.2, "zero_point_energy_mev_per_atom": 16.3}, "vibrations": {"method": "Our sums over the same harmonic r²SCAN+rVV10 modes and Allen–Feldman diffusivities of our DFT code, with the cells pooled. A participation ratio is 1 where all atoms share a mode's energy equally.", "known_error": "They weren't checked against measurements. In four cells of various glasses, VASP's wavenumbers agreed within about 5 cm⁻¹ (root mean square). So small a cell describes the lowest band poorly, and overstates a localised mode's participation ratio.", "columns": ["per cent of the modes", "their mean diffusivity in mm²/s", "per cent of the conductivity at 300 K", "their mean participation ratio at Γ"], "by_wavenumber_per_cm": {"0 to 20": [3.3, 0.442, 10.2, 0.34], "20 to 40": [15.6, 0.251, 27.4, 0.51], "40 to 60": [17.3, 0.202, 24.4, 0.53], "60 to 80": [11.9, 0.175, 14.6, 0.44], "80 to 100": [11.4, 0.12, 9.5, 0.36], "100 to 120": [12.5, 0.087, 7.5, 0.36], "120 to 140": [11.2, 0.053, 4.0, 0.29], "140 to 160": [9.4, 0.031, 2.0, 0.19], "160 to 180": [5.9, 0.01, 0.4, 0.07], "180 to 200": [1.4, 0.003, 0.0, 0.04]}}, "notes_on_the_results": {"remarks": ["1 of the 6 melts showed Bragg peaks at first, and ended amorphous only when cooled again, faster."]}, "run_times": ["melt and quench on a learned NEP in LAMMPS, and an anneal on PET-MAD-S 1.6, 6 runs (102 atoms): 1,034 to 1,334 s each on 4 vCPUs (AMD EPYC).", "r²SCAN+rVV10 relaxation, perturbation theory and Allen–Feldman sums in our DFT code, 6 runs (102 atoms): 2,354 to 3,270 s each on 16 vCPUs (AMD EPYC)."]}